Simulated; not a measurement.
{"material": "Mo on AlGaAs₂(110)", "family": "semiconductors under one contact", "design": {"semiconductor": "AlGaAs2", "face": "(110)", "contact": "Mo"}, "name": "Mo on AlGaAs₂(110)", "semiconductor": "AlGaAs2", "semiconductor_face": "(110)", "contact": "Mo", "contact_structure": "bcc", "contact_space_group": "Im-3m", "spin": "none, so any magnetic order is left out", "terminating_element": null, "segregated_element": null, "method": "Periodic cells of alternating semiconductor and contact, each with two interfaces and its own orientation of the contact, which takes the strain. The learned potential PET-MAD chose each cell's endings and arrangement. Our DFT code then relaxed all but the semiconductor's middle in r²SCAN (PAW, 480 eV). A barrier joins r²SCAN's Fermi level to the bulk's HSE06 band edges through the electrostatic potential in that middle, with spin–orbit coupling in the valence edge. It and the interface energy are means of the cell's two interfaces. The interface energy is against the bulk semiconductor and the strained contact, whose strain energy is the learned potential's, at the chemical potentials given, which are in the middle of any range that is left free, and against the pure element for any added atoms. That with no reservoir has each cell at the potentials that favour it least, of those that the two crystals allow with the difference between the two mixed elements held as given. A relaxation has settled once its forces are under 0.12 eV/Å and the next step promises under 0.03 eV, or once they are under 0.35 eV/Å and two steps have gained under 0.03 eV.", "check_against_measurements": {"summary": "The calculated electron barriers were compared with 84 published values, for cleanly laid metals and a few silicides on 16 semiconductors, and their difference between two semiconductors under one contact was 0.42 eV off (root mean square), or 0.38 eV without two partly finished cases. Diamond, SiC, GaN and ZnO were then set aside, as their barriers had been 0.6 to 1.2 eV off in separate checks of changing the contact, and on the other eleven it was 0.30 eV off, against 0.58 eV for predicting none, with barriers that were 0.16 eV too low on average, and nearly 0.4 eV on ZnS, ZnTe and CdTe. The difference between two contacts on one III–V crystal was worse than predicting none, and so was that between two nitrides or other such compounds on Si or Ge. On Ge, counting a later comparison, six of the seven contacts that were calculated under 0.35 eV measure 0.49 to 0.60. The ordered alloys, InAs, GaSb, AlSb, AlP, BP, BAs, BeTe, CdSe, the polar faces of CdS, compound contacts on any of these but Si and Ge, hole barriers, interface energies and the effect of changing the face are unchecked.", "properties": {"electron barrier": {"bar": "missed, with an error in a change of 0.42 eV, against a bar of 0.40 and 1.50 for predicting no change, once two partly finished cases are counted", "least_change_taken_as_resolved": "0.45 eV"}}, "failed": {"a barrier's change between two contacts on one III–V crystal": "an error in a change of 0.22 eV, against a bar of 0.40 and 0.17 for predicting no change", "a barrier's change between two nitrides or other such compounds on Si or Ge": "an error in a change of 0.36 eV, against a bar of 0.40 and 0.26 for predicting no change"}}, "notes": ["arsenic's chemical potential is against its layers as r²SCAN relaxed them, which lie much further apart than in grey arsenic", "every interface is clean and at 0 K; the search lets the outer 3 to 4 Å of each crystal mix, which for a reactive metal can take up most or all of the contact, as that may be only 11 Å thick", "the search is short and can miss the lowest arrangement, and the barriers have no image lowering or band bending", "the k-mesh is shifted to leave out the zone's centre, so states at a band's very edge aren't sampled; a negative barrier means that the Fermi level lies in the band, and its size is rough", "VASP supplied the band edges' small steps from the k-mesh to the true extrema, and the spin–orbit shift", "the two mixed elements' chemical potentials differ as the energies of formation of AlAs and GaAs do, or as nearly as the contact allows", "AlGaAs₂ is an ordered crystal, which stands for the alloy with equal parts", "a parent compound's calculated gap is 0.2 to 0.4 eV too narrow, so this crystal's is probably narrower than the real alloy's"], "caution": "Some of these results are doubtful; see the notes after them.", "electron_barrier_eV": 0.74, "hole_barrier_eV": 1.0, "hse06_band_gap_eV": 1.74, "interface_energy_J_per_m2": 1.28, "interface_energy_with_no_reservoir_J_per_m2": 1.4, "values_are": "means over the cells", "cells_without_a_result": 0, "barrier_standard_error_eV": 0.07, "barrier_standard_error_is": "from these cells' scatter", "chemical_potentials_against_the_elements_eV": {"Al": -0.79, "Ga": -0.45, "As": -0.45, "Mo": 0.0}, "cells": [{"contact_face": "(100)", "contact_strains_percent": [4.0, -2.1], "area_angstrom2": 91.0, "formula": "Al28As58Ga28Mo72", "electron_barrier_eV": 0.82, "hole_barrier_eV": 0.92, "interface_energy_J_per_m2": 1.12, "k_mesh": [4, 4, 1], "largest_force_eV_per_angstrom": 0.072, "relaxation_settled": true, "thickest_mixed_layer_angstrom": 0.0, "contact_atoms": 72, "contact_atoms_over_3.6_angstrom_from_the_semiconductors": 36, "structure_from_the_learned_potential": {"lattice_angstrom": [[8.029, 5.667, 0.0], [-8.029, 5.667, 0.0], [-3.797, -2.497, 40.718]], "species": ["Mo", "Mo", "Mo", "Mo", "Mo", "Mo", "Mo", "Mo", "Mo", "Mo", "Mo", "Mo", "Mo", "Mo", "Mo", "Mo", "Mo", "Mo", "Mo", "Mo", "Mo", "Mo", "Mo", "Mo", "Mo", "Mo", "Mo", "As", "As", "As", "Ga", "Ga", "Ga", "As", "Ga", "As", "Al", "Al", "Al", "Al", "As", "As", "As", "As", "As", "As", "Ga", "As", "As", "Ga", "Ga", "Ga", "Al", "Al", "Al", "Al", "As", "As", "As", "As", "Ga", "As", "Ga", "As", "Ga", "As", "Ga", "As", "Al", "Al", "Al", "Al", "As", "As", "As", "As", "Ga", "As", "Ga", "As", "Ga", "As", "Ga", "As", "Al", "Al", "Al", "Al", "As", "As", "As", "As", "Ga", "As", "Ga", "As", "Ga", "As", "Ga", "As", "Al", "Al", "Al", "Al", "As", "As", "As", "As", "Ga", "As", "Ga", "As", "Ga", "As", "Ga", "As", "As", "As", "As", "Al", "Al", "As", "Al", "Al", "Ga", "Ga", "Ga", "Ga", "As", "As", "As", "As", "As", "As", "Al", "Al", "Al", "As", "Al", "As", "As", "Mo", "Mo", "Mo", "Mo", "Mo", "Mo", "Mo", "Mo", "Mo", "Mo", "Mo", "Mo", "Mo", "Mo", "Mo", "Mo", "Mo", "Mo", "Mo", "Mo", "Mo", "Mo", "Mo", "Mo", "Mo", "Mo", "Mo", "Mo", "Mo", "Mo", "Mo", "Mo", "Mo", "Mo", "Mo", "Mo", "Mo", "Mo", "Mo", "Mo", "Mo", "Mo", "Mo", "Mo", "Mo"], "cartesian_positions_angstrom": [[5.453, 4.109, -19.007], [-6.149, 4.739, -19.002], [0.985, 3.478, -18.999], [2.775, 5.996, -19.002], [-1.691, 5.367, -18.994], [0.097, 7.89, -18.984], [-3.476, 2.849, -18.983], [-4.362, 7.256, -18.979], [-0.797, 0.959, -18.974], [-2.133, 7.571, -17.439], [2.314, 8.216, -17.422], [-1.238, 3.154, -17.417], [1.427, 1.283, -17.409], [3.232, 3.78, -17.404], [0.522, 5.692, -17.404], [-0.332, 10.081, -17.384], [4.994, 6.318, -17.403], [-3.929, 5.068, -17.38], [-2.529, 9.729, -15.917], [2.717, 6.05, -15.908], [0.99, 3.411, -15.903], [-1.699, 5.382, -15.881], [-6.135, 4.78, -15.877], [-3.517, 2.815, -15.868], [0.076, 7.828, -15.852], [-4.34, 7.302, -15.836], [-0.748, 1.0, -15.824], [4.992, 6.223, -14.612], [-1.294, 3.202, -14.53], [2.238, 8.195, -14.457], [-0.309, 10.106, -14.447], [3.229, 3.936, -14.439], [-3.918, 5.078, -14.415], [-2.124, 7.546, -14.363], [0.549, 5.523, -14.341], [1.549, 1.367, -14.29], [-1.851, 3.15, -12.027], [1.873, 2.649, -11.982], [2.072, 8.631, -11.995], [-2.042, 8.374, -11.975], [-3.958, 4.382, -12.011], [3.911, 3.98, -12.005], [-0.07, 9.808, -11.994], [0.198, 4.463, -11.961], [6.017, 7.108, -10.202], [2.06, 7.14, -10.052], [3.993, 5.653, -10.142], [-6.084, 6.993, -9.966], [-1.985, 7.046, -9.957], [-0.068, 11.299, -10.032], [-4.006, 5.692, -9.961], [0.076, 5.723, -9.92], [-2.009, 2.789, -8.081], [2.014, 2.835, -8.023], [2.022, 8.517, -8.015], [-2.023, 8.513, -8.005], [4.015, 4.27, -8.077], [-0.017, 9.896, -8.024], [-3.997, 4.226, -8.011], [0.002, 4.218, -8.006], [-4.015, 5.667, -6.022], [2.007, 7.089, -6.022], [8.029, 5.667, -6.022], [-2.007, 7.089, -6.022], [0.0, 5.667, -6.022], [-2.007, 1.422, -6.022], [4.015, 5.667, -6.022], [2.007, 1.422, -6.022], [2.007, 8.5, -4.015], [-2.007, 8.5, -4.015], [-2.007, 2.833, -4.015], [2.007, 2.833, -4.015], [-4.015, 4.245, -4.015], [0.0, 9.911, -4.015], [0.0, 4.245, -4.015], [4.015, 4.245, -4.015], [-4.015, 5.667, -2.007], [2.007, 7.089, -2.007], [8.029, 5.667, -2.007], [-2.007, 7.089, -2.007], [0.0, 5.667, -2.007], [-2.007, 1.422, -2.007], [4.015, 5.667, -2.007], [2.007, 1.422, -2.007], [2.007, 8.5, 0.0], [-2.007, 8.5, 0.0], [-2.007, 2.833, 0.0], [2.007, 2.833, 0.0], [-4.015, 4.245, 0.0], [0.0, 9.911, 0.0], [0.0, 4.245, 0.0], [4.015, 4.245, 0.0], [-4.015, 5.667, 2.007], [2.007, 7.089, 2.007], [8.029, 5.667, 2.007], [-2.007, 7.089, 2.007], [0.0, 5.667, 2.007], [-2.007, 1.422, 2.007], [4.015, 5.667, 2.007], [2.007, 1.422, 2.007], [2.007, 8.5, 4.015], [-2.007, 8.5, 4.015], [-2.007, 2.833, 4.015], [2.007, 2.833, 4.015], [-4.015, 4.245, 4.015], [0.0, 9.911, 4.015], [0.0, 4.245, 4.015], [4.015, 4.245, 4.015], [-4.015, 5.667, 6.022], [2.007, 7.089, 6.022], [8.029, 5.667, 6.022], [-2.007, 7.089, 6.022], [0.0, 5.667, 6.022], [-2.007, 1.422, 6.022], [4.015, 5.667, 6.022], [2.007, 1.422, 6.022], [3.941, 4.14, 7.957], [0.012, 9.859, 7.967], [-3.952, 4.29, 8.055], [2.083, 8.576, 7.94], [-2.012, 8.529, 7.973], [-0.017, 4.294, 8.164], [1.915, 2.804, 8.04], [-2.017, 2.797, 8.111], [3.88, 5.48, 9.948], [-0.054, 11.216, 9.966], [-3.955, 5.808, 9.981], [0.153, 6.022, 9.981], [2.226, 7.321, 9.98], [-6.105, 7.008, 10.011], [5.911, 6.852, 10.029], [-1.959, 7.26, 10.032], [3.604, 4.231, 12.3], [-0.126, 10.397, 12.38], [2.581, 8.331, 12.352], [-1.915, 7.974, 12.421], [5.237, 6.812, 12.439], [-3.814, 5.386, 12.469], [1.716, 1.624, 12.456], [0.701, 6.059, 12.548], [-1.031, 3.37, 12.627], [1.258, 3.861, 13.848], [-1.515, 5.659, 13.881], [-5.955, 4.997, 13.881], [5.697, 4.502, 13.887], [-4.122, 7.615, 13.911], [0.316, 8.219, 13.906], [-3.303, 3.244, 13.938], [3.002, 6.243, 13.936], [-0.515, 1.232, 13.953], [-1.918, 7.914, 15.4], [1.68, 1.594, 15.408], [-1.021, 3.502, 15.424], [2.531, 8.536, 15.424], [5.242, 6.634, 15.436], [3.436, 4.13, 15.449], [0.769, 6.003, 15.445], [-3.71, 5.397, 15.452], [-0.124, 10.418, 15.479], [1.209, 3.809, 17.006], [-1.47, 5.701, 17.011], [-5.926, 5.074, 17.015], [5.673, 4.44, 17.023], [0.314, 8.218, 17.026], [-4.142, 7.591, 17.032], [-3.25, 3.179, 17.034], [2.991, 6.331, 17.035], [-0.57, 1.295, 17.04], [1.654, 1.614, 18.558], [3.442, 4.127, 18.577], [5.221, 6.651, 18.57], [-3.698, 5.389, 18.574], [-1.913, 7.903, 18.556], [-0.13, 10.424, 18.589], [-1.018, 3.497, 18.567], [0.758, 6.018, 18.572], [2.55, 8.53, 18.567], [-5.93, 5.075, 20.166], [-4.145, 7.595, 20.187], [5.67, 4.442, 20.179], [-3.25, 3.181, 20.182], [-1.469, 5.705, 20.175], [0.316, 8.219, 20.188], [-0.578, 1.3, 20.183], [1.209, 3.813, 20.176], [2.987, 6.334, 20.181]]}, "structure_relaxed_in_r2scan": {"lattice_angstrom": [[8.029, 5.667, 0.0], [-8.029, 5.667, 0.0], [-3.792, -2.504, 40.63]], "species": ["Mo", "Mo", "Mo", "Mo", "Mo", "Mo", "Mo", "Mo", "Mo", "Mo", "Mo", "Mo", "Mo", "Mo", "Mo", "Mo", "Mo", "Mo", "Mo", "Mo", "Mo", "Mo", "Mo", "Mo", "Mo", "Mo", "Mo", "As", "As", "As", "Ga", "Ga", "Ga", "As", "Ga", "As", "Al", "Al", "Al", "Al", "As", "As", "As", "As", "As", "As", "Ga", "As", "As", "Ga", "Ga", "Ga", "Al", "Al", "Al", "Al", "As", "As", "As", "As", "Ga", "As", "Ga", "As", "Ga", "As", "Ga", "As", "Al", "Al", "Al", "Al", "As", "As", "As", "As", "Ga", "As", "Ga", "As", "Ga", "As", "Ga", "As", "Al", "Al", "Al", "Al", "As", "As", "As", "As", "Ga", "As", "Ga", "As", "Ga", "As", "Ga", "As", "Al", "Al", "Al", "Al", "As", "As", "As", "As", "Ga", "As", "Ga", "As", "Ga", "As", "Ga", "As", "As", "As", "As", "Al", "Al", "As", "Al", "Al", "Ga", "Ga", "Ga", "Ga", "As", "As", "As", "As", "As", "As", "Al", "Al", "Al", "As", "Al", "As", "As", "Mo", "Mo", "Mo", "Mo", "Mo", "Mo", "Mo", "Mo", "Mo", "Mo", "Mo", "Mo", "Mo", "Mo", "Mo", "Mo", "Mo", "Mo", "Mo", "Mo", "Mo", "Mo", "Mo", "Mo", "Mo", "Mo", "Mo", "Mo", "Mo", "Mo", "Mo", "Mo", "Mo", "Mo", "Mo", "Mo", "Mo", "Mo", "Mo", "Mo", "Mo", "Mo", "Mo", "Mo", "Mo"], "cartesian_positions_angstrom": [[5.458, 4.113, -18.98], [-6.143, 4.742, -18.983], [0.998, 3.478, -18.971], [2.776, 5.994, -18.978], [-1.687, 5.372, -18.97], [0.104, 7.886, -18.963], [-3.469, 2.852, -18.967], [-4.358, 7.256, -18.956], [-0.793, 0.957, -18.957], [-2.122, 7.57, -17.396], [2.312, 8.22, -17.397], [-1.231, 3.159, -17.386], [1.44, 1.279, -17.372], [3.235, 3.788, -17.371], [0.536, 5.684, -17.367], [-0.323, 10.08, -17.361], [5.006, 6.316, -17.361], [-3.918, 5.063, -17.361], [-2.531, 9.742, -15.943], [2.755, 6.077, -15.929], [0.999, 3.4, -15.899], [-1.69, 5.379, -15.902], [-6.129, 4.76, -15.908], [-3.514, 2.802, -15.889], [0.086, 7.842, -15.868], [-4.35, 7.307, -15.855], [-0.762, 1.029, -15.858], [5.051, 6.223, -14.46], [-1.336, 3.194, -14.518], [2.249, 8.173, -14.428], [-0.319, 10.149, -14.41], [3.238, 3.983, -14.412], [-3.916, 5.098, -14.374], [-2.12, 7.541, -14.371], [0.607, 5.536, -14.313], [1.566, 1.334, -14.267], [-1.856, 3.153, -12.039], [1.844, 2.632, -11.993], [2.062, 8.636, -11.994], [-2.062, 8.357, -11.994], [-3.964, 4.394, -12.005], [3.89, 3.959, -12.0], [-0.09, 9.811, -11.993], [0.198, 4.488, -11.979], [6.014, 7.122, -10.198], [2.06, 7.145, -10.047], [3.989, 5.651, -10.158], [-6.098, 6.994, -9.96], [-1.989, 7.047, -9.957], [-0.08, 11.3, -10.029], [-4.015, 5.707, -9.96], [0.072, 5.732, -9.924], [-2.012, 2.799, -8.082], [2.011, 2.84, -8.026], [2.02, 8.521, -8.019], [-2.028, 8.516, -8.01], [4.012, 4.281, -8.075], [-0.021, 9.9, -8.018], [-4.002, 4.236, -8.008], [-0.0, 4.228, -8.005], [-4.015, 5.667, -6.022], [2.007, 7.089, -6.022], [8.029, 5.667, -6.022], [-2.007, 7.089, -6.022], [0.0, 5.667, -6.022], [-2.007, 1.422, -6.022], [4.015, 5.667, -6.022], [2.007, 1.422, -6.022], [2.007, 8.5, -4.015], [-2.007, 8.5, -4.015], [-2.007, 2.833, -4.015], [2.007, 2.833, -4.015], [-4.015, 4.245, -4.015], [0.0, 9.911, -4.015], [0.0, 4.245, -4.015], [4.015, 4.245, -4.015], [-4.015, 5.667, -2.007], [2.007, 7.089, -2.007], [8.029, 5.667, -2.007], [-2.007, 7.089, -2.007], [0.0, 5.667, -2.007], [-2.007, 1.422, -2.007], [4.015, 5.667, -2.007], [2.007, 1.422, -2.007], [2.007, 8.5, 0.0], [-2.007, 8.5, 0.0], [-2.007, 2.833, 0.0], [2.007, 2.833, 0.0], [-4.015, 4.245, 0.0], [0.0, 9.911, 0.0], [0.0, 4.245, 0.0], [4.015, 4.245, 0.0], [-4.015, 5.667, 2.007], [2.007, 7.089, 2.007], [8.029, 5.667, 2.007], [-2.007, 7.089, 2.007], [0.0, 5.667, 2.007], [-2.007, 1.422, 2.007], [4.015, 5.667, 2.007], [2.007, 1.422, 2.007], [2.007, 8.5, 4.015], [-2.007, 8.5, 4.015], [-2.007, 2.833, 4.015], [2.007, 2.833, 4.015], [-4.015, 4.245, 4.015], [0.0, 9.911, 4.015], [0.0, 4.245, 4.015], [4.015, 4.245, 4.015], [-4.015, 5.667, 6.022], [2.007, 7.089, 6.022], [8.029, 5.667, 6.022], [-2.007, 7.089, 6.022], [0.0, 5.667, 6.022], [-2.007, 1.422, 6.022], [4.015, 5.667, 6.022], [2.007, 1.422, 6.022], [3.937, 4.141, 7.938], [0.016, 9.865, 7.963], [-3.95, 4.294, 8.045], [2.082, 8.576, 7.95], [-2.009, 8.537, 7.979], [-0.016, 4.305, 8.159], [1.911, 2.806, 8.046], [-2.017, 2.794, 8.124], [3.863, 5.462, 9.95], [-0.064, 11.192, 9.99], [-3.954, 5.805, 9.988], [0.157, 6.014, 10.009], [2.234, 7.344, 10.003], [-6.116, 7.009, 10.011], [5.902, 6.838, 10.025], [-1.959, 7.269, 10.033], [3.612, 4.203, 12.289], [-0.11, 10.396, 12.394], [2.621, 8.371, 12.34], [-1.91, 7.961, 12.398], [5.246, 6.826, 12.423], [-3.806, 5.353, 12.443], [1.688, 1.654, 12.426], [0.675, 6.069, 12.54], [-0.968, 3.355, 12.499], [1.248, 3.88, 13.878], [-1.507, 5.642, 13.902], [-5.939, 5.025, 13.906], [5.689, 4.495, 13.898], [-4.123, 7.606, 13.939], [0.321, 8.229, 13.935], [-3.266, 3.254, 13.952], [3.01, 6.25, 13.939], [-0.523, 1.25, 13.985], [-1.912, 7.905, 15.387], [1.683, 1.596, 15.397], [-1.011, 3.498, 15.387], [2.546, 8.531, 15.398], [5.244, 6.633, 15.41], [3.446, 4.126, 15.408], [0.772, 6.005, 15.413], [-3.705, 5.4, 15.423], [-0.117, 10.41, 15.437], [1.215, 3.802, 16.993], [-1.462, 5.699, 16.995], [-5.918, 5.068, 17.0], [5.676, 4.437, 17.0], [0.318, 8.222, 17.007], [-4.134, 7.59, 17.015], [-3.248, 3.176, 17.01], [3.002, 6.327, 17.011], [-0.562, 1.295, 17.018], [1.663, 1.611, 18.514], [3.452, 4.129, 18.521], [5.23, 6.649, 18.523], [-3.69, 5.386, 18.521], [-1.904, 7.9, 18.51], [-0.12, 10.424, 18.529], [-1.012, 3.5, 18.509], [0.767, 6.012, 18.517], [2.559, 8.529, 18.516], [-5.92, 5.073, 20.139], [-4.137, 7.594, 20.151], [5.681, 4.443, 20.145], [-3.243, 3.177, 20.148], [-1.464, 5.697, 20.138], [0.325, 8.216, 20.15], [-0.57, 1.296, 20.148], [1.218, 3.815, 20.146], [2.998, 6.325, 20.147]]}}, {"contact_face": "(100)", "contact_strains_percent": [3.9, -2.0], "area_angstrom2": 91.0, "formula": "Al24As52Ga24Mo72", "electron_barrier_eV": 0.9, "hole_barrier_eV": 0.84, "interface_energy_J_per_m2": 1.31, "rough_electron_barriers_at_the_semiconductors_upper_and_lower_faces_from_the_field_in_its_middle_eV": [0.77, 1.03], "k_mesh": [4, 2, 1], "largest_force_eV_per_angstrom": 0.085, "relaxation_settled": true, "thickest_mixed_layer_angstrom": 0.0, "contact_atoms": 72, "contact_atoms_over_3.6_angstrom_from_the_semiconductors": 39, "structure_from_the_learned_potential": {"lattice_angstrom": [[4.015, 5.667, 0.0], [-12.044, 5.667, 0.0], [-0.927, 0.338, 37.105]], "species": ["Mo", "Mo", "Mo", "Mo", "Mo", "Mo", "Mo", "Mo", "Mo", "Mo", "Mo", "Mo", "Mo", "Mo", "Mo", "Mo", "Mo", "Mo", "Mo", "Mo", "Mo", "Mo", "Mo", "Mo", "Mo", "Mo", "Mo", "As", "As", "As", "As", "Al", "Al", "Al", "As", "As", "As", "As", "As", "As", "Ga", "Ga", "Ga", "Ga", "Al", "Al", "Al", "Al", "As", "As", "As", "As", "Ga", "As", "Ga", "As", "Ga", "As", "Ga", "As", "Al", "Al", "Al", "Al", "As", "As", "As", "As", "Ga", "As", "Ga", "As", "Ga", "As", "Ga", "As", "Al", "Al", "Al", "Al", "As", "As", "As", "As", "Ga", "As", "Ga", "As", "Ga", "As", "Ga", "As", "Al", "Al", "Al", "Al", "As", "As", "As", "As", "Ga", "As", "Ga", "As", "Ga", "As", "Ga", "As", "As", "As", "As", "Al", "Al", "Al", "As", "Al", "Ga", "Ga", "Ga", "As", "As", "As", "Ga", "As", "As", "Al", "As", "Mo", "Mo", "Mo", "Mo", "Mo", "Mo", "Mo", "Mo", "Mo", "Mo", "Mo", "Mo", "Mo", "Mo", "Mo", "Mo", "Mo", "Mo", "Mo", "Mo", "Mo", "Mo", "Mo", "Mo", "Mo", "Mo", "Mo", "Mo", "Mo", "Mo", "Mo", "Mo", "Mo", "Mo", "Mo", "Mo", "Mo", "Mo", "Mo", "Mo", "Mo", "Mo", "Mo", "Mo", "Mo"], "cartesian_positions_angstrom": [[-3.567, 6.106, -17.019], [-0.437, 5.483, -17.028], [-4.018, 2.955, -17.019], [-3.137, 9.236, -16.995], [-6.706, 6.726, -16.985], [-9.829, 7.351, -16.986], [-6.262, 9.863, -16.974], [2.679, 4.846, -16.986], [-0.898, 2.329, -16.974], [-1.791, 7.387, -15.434], [-5.364, 4.85, -15.444], [-2.229, 4.238, -15.448], [-8.478, 5.471, -15.404], [-4.92, 7.985, -15.384], [-8.068, 8.597, -15.403], [0.871, 3.558, -15.422], [-11.612, 6.088, -15.408], [1.362, 6.734, -15.406], [-3.613, 6.096, -13.922], [-0.463, 5.537, -13.955], [-4.008, 3.001, -13.929], [-3.118, 9.289, -13.854], [-6.742, 6.642, -13.847], [-6.297, 9.896, -13.852], [-9.801, 7.215, -13.85], [2.583, 4.756, -13.841], [-0.74, 2.427, -13.802], [-8.032, 8.569, -12.626], [-2.222, 4.266, -12.646], [-5.226, 4.739, -12.383], [-11.745, 6.075, -12.514], [-1.8, 7.462, -12.389], [1.296, 6.87, -12.431], [-4.907, 7.97, -12.391], [-8.478, 5.256, -12.375], [0.721, 4.11, -12.11], [-9.993, 7.459, -10.072], [-5.942, 7.317, -10.099], [-2.101, 1.359, -10.01], [-2.009, 6.801, -10.021], [-8.086, 5.981, -9.95], [-11.919, 6.016, -9.868], [0.063, 5.412, -9.933], [-4.227, 5.611, -10.033], [-2.038, 8.401, -8.108], [-2.084, 2.814, -8.037], [-5.957, 8.59, -8.007], [-9.973, 8.551, -7.958], [-7.962, 4.306, -8.109], [-7.975, 9.979, -8.066], [-4.092, 4.186, -8.049], [-0.024, 4.122, -7.912], [-8.029, 5.667, -6.022], [-6.022, 7.089, -6.022], [-4.015, 5.667, -6.022], [-2.007, 7.089, -6.022], [4.015, 5.667, -6.022], [-10.037, 7.089, -6.022], [0.0, 5.667, -6.022], [-2.007, 1.422, -6.022], [-6.022, 8.5, -4.015], [-6.022, 2.833, -4.015], [2.007, 2.833, -4.015], [-2.007, 2.833, -4.015], [-8.029, 4.245, -4.015], [-4.015, 4.245, -4.015], [-8.029, 9.911, -4.015], [0.0, 4.245, -4.015], [-8.029, 5.667, -2.007], [-6.022, 7.089, -2.007], [-4.015, 5.667, -2.007], [-2.007, 7.089, -2.007], [4.015, 5.667, -2.007], [-10.037, 7.089, -2.007], [0.0, 5.667, -2.007], [-2.007, 1.422, -2.007], [-6.022, 8.5, 0.0], [-6.022, 2.833, 0.0], [-10.037, 8.5, 0.0], [-2.007, 2.833, 0.0], [-8.029, 4.245, 0.0], [-4.015, 4.245, 0.0], [-8.029, 9.911, 0.0], [0.0, 4.245, 0.0], [-8.029, 5.667, 2.007], [-6.022, 7.089, 2.007], [-4.015, 5.667, 2.007], [-2.007, 7.089, 2.007], [4.015, 5.667, 2.007], [-10.037, 7.089, 2.007], [0.0, 5.667, 2.007], [-2.007, 1.422, 2.007], [-6.022, 8.5, 4.015], [-6.022, 2.833, 4.015], [-10.037, 8.5, 4.015], [-2.007, 2.833, 4.015], [-8.029, 4.245, 4.015], [-4.015, 4.245, 4.015], [-8.029, 9.911, 4.015], [0.0, 4.245, 4.015], [-8.029, 5.667, 6.022], [-6.022, 7.089, 6.022], [-4.015, 5.667, 6.022], [-2.007, 7.089, 6.022], [4.015, 5.667, 6.022], [-10.037, 7.089, 6.022], [0.0, 5.667, 6.022], [-2.007, 1.422, 6.022], [0.029, 4.148, 7.882], [-4.005, 4.336, 8.05], [-8.081, 4.237, 7.978], [-1.979, 8.6, 7.925], [-6.083, 8.494, 7.981], [-2.033, 2.877, 8.053], [-8.028, 9.918, 8.189], [-10.015, 8.428, 8.149], [-8.272, 5.923, 9.794], [-0.483, 5.088, 10.029], [-4.084, 5.718, 10.218], [-1.883, 7.058, 9.872], [-6.125, 7.106, 10.065], [-10.5, 7.614, 10.616], [-7.268, 10.138, 10.754], [-1.906, 2.684, 10.693], [1.872, 5.129, 11.01], [-4.885, 3.33, 11.013], [-4.027, 9.472, 11.173], [-9.461, 5.805, 12.184], [-0.428, 0.932, 12.127], [-6.242, 5.306, 12.202], [-0.047, 3.8, 12.247], [0.448, 6.978, 12.256], [-9.028, 8.934, 12.325], [-5.937, 8.342, 12.299], [-3.054, 4.487, 12.35], [-2.728, 7.645, 12.328], [-7.643, 7.049, 13.771], [-7.16, 10.221, 13.793], [-4.935, 3.293, 13.792], [1.753, 5.175, 13.793], [-4.494, 6.451, 13.806], [-1.833, 2.61, 13.81], [-1.377, 5.776, 13.799], [-10.738, 7.692, 13.826], [-8.045, 3.921, 13.83], [-0.487, 0.755, 15.359], [-9.413, 5.797, 15.382], [-6.279, 5.18, 15.382], [0.403, 7.069, 15.388], [-0.026, 3.921, 15.387], [-8.959, 8.945, 15.417], [-5.844, 8.323, 15.415], [-3.15, 4.555, 15.424], [-2.723, 7.697, 15.422], [-7.625, 7.064, 16.948], [-8.069, 3.92, 16.95], [-4.502, 6.432, 16.946], [1.303, 2.022, 16.955], [-7.183, 10.209, 16.948], [-1.818, 2.653, 16.946], [1.748, 5.173, 16.941], [-4.942, 3.287, 16.937], [-1.368, 5.81, 16.945], [-8.963, 8.949, 18.56], [-9.414, 5.801, 18.563], [-5.845, 8.325, 18.567], [-0.032, 3.916, 18.55], [-0.491, 0.762, 18.555], [-3.155, 4.548, 18.546], [0.416, 7.071, 18.555], [-6.287, 5.178, 18.549], [-2.717, 7.7, 18.553]]}, "structure_relaxed_in_r2scan": {"lattice_angstrom": [[4.015, 5.667, 0.0], [-12.044, 5.667, 0.0], [-0.906, 0.338, 37.034]], "species": ["Mo", "Mo", "Mo", "Mo", "Mo", "Mo", "Mo", "Mo", "Mo", "Mo", "Mo", "Mo", "Mo", "Mo", "Mo", "Mo", "Mo", "Mo", "Mo", "Mo", "Mo", "Mo", "Mo", "Mo", "Mo", "Mo", "Mo", "As", "As", "As", "As", "Al", "Al", "Al", "As", "As", "As", "As", "As", "As", "Ga", "Ga", "Ga", "Ga", "Al", "Al", "Al", "Al", "As", "As", "As", "As", "Ga", "As", "Ga", "As", "Ga", "As", "Ga", "As", "Al", "Al", "Al", "Al", "As", "As", "As", "As", "Ga", "As", "Ga", "As", "Ga", "As", "Ga", "As", "Al", "Al", "Al", "Al", "As", "As", "As", "As", "Ga", "As", "Ga", "As", "Ga", "As", "Ga", "As", "Al", "Al", "Al", "Al", "As", "As", "As", "As", "Ga", "As", "Ga", "As", "Ga", "As", "Ga", "As", "As", "As", "As", "Al", "Al", "Al", "As", "Al", "Ga", "Ga", "Ga", "As", "As", "As", "Ga", "As", "As", "Al", "As", "Mo", "Mo", "Mo", "Mo", "Mo", "Mo", "Mo", "Mo", "Mo", "Mo", "Mo", "Mo", "Mo", "Mo", "Mo", "Mo", "Mo", "Mo", "Mo", "Mo", "Mo", "Mo", "Mo", "Mo", "Mo", "Mo", "Mo", "Mo", "Mo", "Mo", "Mo", "Mo", "Mo", "Mo", "Mo", "Mo", "Mo", "Mo", "Mo", "Mo", "Mo", "Mo", "Mo", "Mo", "Mo"], "cartesian_positions_angstrom": [[-3.608, 6.103, -17.007], [-0.474, 5.472, -17.016], [-4.035, 2.955, -17.014], [-3.151, 9.245, -17.002], [-6.729, 6.727, -16.99], [-9.853, 7.356, -16.986], [-6.279, 9.873, -16.982], [2.652, 4.848, -17.0], [-0.918, 2.32, -16.995], [-1.82, 7.374, -15.403], [-5.386, 4.846, -15.405], [-2.246, 4.237, -15.398], [-8.511, 5.472, -15.382], [-4.949, 7.985, -15.378], [-8.084, 8.59, -15.365], [0.86, 3.563, -15.42], [-11.629, 6.075, -15.369], [1.338, 6.745, -15.387], [-3.614, 6.082, -13.941], [-0.49, 5.519, -13.957], [-4.043, 3.0, -13.966], [-3.134, 9.279, -13.891], [-6.75, 6.664, -13.891], [-6.31, 9.885, -13.893], [-9.819, 7.238, -13.831], [2.581, 4.759, -13.884], [-0.814, 2.414, -13.868], [-8.038, 8.596, -12.563], [-2.27, 4.216, -12.455], [-5.237, 4.738, -12.36], [-11.816, 6.128, -12.501], [-1.801, 7.436, -12.382], [1.264, 6.88, -12.413], [-4.936, 7.965, -12.364], [-8.506, 5.245, -12.372], [0.7, 4.107, -12.101], [-9.98, 7.445, -10.064], [-5.908, 7.28, -10.086], [-2.108, 1.332, -10.012], [-1.984, 6.872, -10.0], [-8.06, 5.977, -9.963], [-11.916, 5.996, -9.875], [0.026, 5.404, -9.924], [-4.132, 5.613, -9.976], [-2.036, 8.436, -8.085], [-2.074, 2.789, -8.049], [-5.954, 8.578, -8.018], [-9.971, 8.55, -7.961], [-7.966, 4.319, -8.103], [-7.971, 9.973, -8.058], [-4.064, 4.184, -8.012], [-0.028, 4.112, -7.903], [-8.029, 5.667, -6.022], [-6.022, 7.089, -6.022], [-4.015, 5.667, -6.022], [-2.007, 7.089, -6.022], [4.015, 5.667, -6.022], [-10.037, 7.089, -6.022], [0.0, 5.667, -6.022], [-2.007, 1.422, -6.022], [-6.022, 8.5, -4.015], [-6.022, 2.833, -4.015], [2.007, 2.833, -4.015], [-2.007, 2.833, -4.015], [-8.029, 4.245, -4.015], [-4.015, 4.245, -4.015], [-8.029, 9.911, -4.015], [0.0, 4.245, -4.015], [-8.029, 5.667, -2.007], [-6.022, 7.089, -2.007], [-4.015, 5.667, -2.007], [-2.007, 7.089, -2.007], [4.015, 5.667, -2.007], [-10.037, 7.089, -2.007], [0.0, 5.667, -2.007], [-2.007, 1.422, -2.007], [-6.022, 8.5, 0.0], [-6.022, 2.833, 0.0], [-10.037, 8.5, 0.0], [-2.007, 2.833, 0.0], [-8.029, 4.245, 0.0], [-4.015, 4.245, 0.0], [-8.029, 9.911, 0.0], [0.0, 4.245, 0.0], [-8.029, 5.667, 2.007], [-6.022, 7.089, 2.007], [-4.015, 5.667, 2.007], [-2.007, 7.089, 2.007], [4.015, 5.667, 2.007], [-10.037, 7.089, 2.007], [0.0, 5.667, 2.007], [-2.007, 1.422, 2.007], [-6.022, 8.5, 4.015], [-6.022, 2.833, 4.015], [-10.037, 8.5, 4.015], [-2.007, 2.833, 4.015], [-8.029, 4.245, 4.015], [-4.015, 4.245, 4.015], [-8.029, 9.911, 4.015], [0.0, 4.245, 4.015], [-8.029, 5.667, 6.022], [-6.022, 7.089, 6.022], [-4.015, 5.667, 6.022], [-2.007, 7.089, 6.022], [4.015, 5.667, 6.022], [-10.037, 7.089, 6.022], [0.0, 5.667, 6.022], [-2.007, 1.422, 6.022], [0.036, 4.123, 7.878], [-3.982, 4.355, 8.055], [-8.065, 4.237, 7.981], [-1.954, 8.62, 7.911], [-6.071, 8.5, 7.969], [-2.03, 2.86, 8.081], [-8.004, 9.955, 8.193], [-9.976, 8.419, 8.166], [-8.325, 5.974, 9.766], [-0.43, 5.126, 10.01], [-4.087, 5.771, 10.246], [-1.816, 7.103, 9.855], [-6.129, 7.104, 10.016], [-10.48, 7.599, 10.628], [-7.274, 10.1, 10.725], [-1.897, 2.768, 10.767], [1.908, 5.19, 10.892], [-4.912, 3.393, 10.958], [-4.026, 9.49, 11.142], [-9.44, 5.836, 12.204], [-0.433, 0.924, 12.19], [-6.273, 5.309, 12.232], [-0.042, 3.904, 12.271], [0.393, 7.015, 12.238], [-9.048, 8.98, 12.343], [-5.948, 8.33, 12.283], [-3.124, 4.542, 12.361], [-2.727, 7.633, 12.315], [-7.665, 7.08, 13.771], [-7.178, 10.238, 13.751], [-4.979, 3.299, 13.767], [1.735, 5.223, 13.712], [-4.533, 6.454, 13.794], [-1.841, 2.64, 13.752], [-1.391, 5.811, 13.78], [-10.77, 7.725, 13.797], [-8.065, 3.935, 13.78], [-0.495, 0.784, 15.362], [-9.42, 5.811, 15.371], [-6.287, 5.186, 15.376], [0.398, 7.079, 15.373], [-0.065, 3.943, 15.38], [-8.978, 8.966, 15.402], [-5.859, 8.328, 15.385], [-3.18, 4.562, 15.391], [-2.734, 7.704, 15.394], [-7.636, 7.078, 16.908], [-8.085, 3.93, 16.893], [-4.508, 6.448, 16.908], [1.288, 2.036, 16.898], [-7.194, 10.225, 16.887], [-1.84, 2.659, 16.879], [1.736, 5.182, 16.873], [-4.962, 3.291, 16.892], [-1.384, 5.806, 16.896], [-8.972, 8.962, 18.539], [-9.418, 5.813, 18.526], [-5.848, 8.337, 18.523], [-0.043, 3.919, 18.51], [-0.496, 0.768, 18.52], [-3.167, 4.557, 18.517], [0.403, 7.072, 18.516], [-6.297, 5.184, 18.523], [-2.723, 7.708, 18.517]]}}, {"contact_face": "(110)", "contact_strains_percent": [3.4, -3.6], "area_angstrom2": 91.0, "formula": "Al29As62Ga31Mo78", "electron_barrier_eV": 0.61, "hole_barrier_eV": 1.13, "interface_energy_J_per_m2": 1.38, "k_mesh": [4, 2, 1], "largest_force_eV_per_angstrom": 0.023, "relaxation_settled": true, "thickest_mixed_layer_angstrom": 0.0, "contact_atoms": 78, "contact_atoms_over_3.6_angstrom_from_the_semiconductors": 52, "structure_from_the_learned_potential": {"lattice_angstrom": [[4.015, 5.667, 0.0], [-12.044, 5.667, 0.0], [-1.969, 2.821, 43.791]], "species": ["Mo", "Mo", "Mo", "Mo", "Mo", "Mo", "Mo", "Mo", "Mo", "Mo", "Mo", "Mo", "Mo", "Mo", "Mo", "Mo", "Mo", "Mo", "Mo", "Mo", "Mo", "Mo", "Mo", "Mo", "Mo", "Mo", "As", "As", "As", "As", "As", "Ga", "Ga", "Ga", "Al", "Al", "Al", "As", "Al", "Al", "As", "As", "As", "As", "As", "As", "As", "Ga", "Ga", "Ga", "Ga", "Al", "Al", "Al", "Al", "As", "As", "As", "As", "Ga", "As", "Ga", "As", "Ga", "As", "Ga", "As", "Al", "Al", "Al", "Al", "As", "As", "As", "As", "Ga", "As", "Ga", "As", "Ga", "As", "Ga", "As", "Al", "Al", "Al", "Al", "As", "As", "As", "As", "Ga", "As", "Ga", "As", "Ga", "As", "Ga", "As", "Al", "Al", "Al", "Al", "As", "As", "As", "As", "Ga", "As", "Ga", "As", "Ga", "As", "Ga", "As", "As", "As", "As", "As", "Al", "Al", "Al", "Al", "Ga", "Ga", "Ga", "Ga", "As", "As", "As", "As", "As", "As", "As", "Al", "Al", "As", "Al", "Al", "Ga", "Ga", "Ga", "Ga", "As", "As", "As", "As", "As", "Mo", "Mo", "Mo", "Mo", "Mo", "Mo", "Mo", "Mo", "Mo", "Mo", "Mo", "Mo", "Mo", "Mo", "Mo", "Mo", "Mo", "Mo", "Mo", "Mo", "Mo", "Mo", "Mo", "Mo", "Mo", "Mo", "Mo", "Mo", "Mo", "Mo", "Mo", "Mo", "Mo", "Mo", "Mo", "Mo", "Mo", "Mo", "Mo", "Mo", "Mo", "Mo", "Mo", "Mo", "Mo", "Mo", "Mo", "Mo", "Mo", "Mo", "Mo", "Mo"], "cartesian_positions_angstrom": [[-8.684, 5.09, -18.57], [-2.515, 8.547, -18.56], [-7.391, 10.345, -18.555], [-0.264, 6.409, -18.56], [1.867, 4.21, -18.549], [-3.109, 5.976, -18.553], [-0.898, 3.806, -18.546], [-3.723, 3.376, -18.549], [-1.523, 1.218, -18.531], [-8.037, 7.701, -18.511], [-5.866, 5.538, -18.503], [-10.799, 7.291, -18.499], [-5.271, 8.121, -18.497], [-2.017, 4.883, -16.426], [-1.364, 7.468, -16.404], [-7.586, 4.0, -16.395], [-4.857, 4.417, -16.389], [3.494, 5.764, -16.373], [-9.055, 8.885, -16.346], [0.81, 5.345, -16.343], [-7.037, 6.548, -16.335], [-2.601, 2.338, -16.321], [-6.305, 9.217, -16.267], [-9.781, 6.154, -16.217], [0.214, 2.778, -16.152], [-4.211, 7.004, -16.101], [-2.639, 8.366, -14.468], [0.153, 6.959, -14.351], [-10.057, 7.806, -14.306], [-1.115, 1.526, -14.28], [-5.983, 7.541, -14.27], [-7.6, 10.292, -14.289], [-3.317, 5.059, -14.26], [-8.232, 5.331, -14.209], [-0.618, 4.538, -14.208], [-2.071, 8.696, -12.087], [-1.951, 2.589, -12.074], [-3.907, 4.154, -12.075], [-5.978, 8.486, -11.979], [-10.03, 8.54, -11.969], [-8.107, 4.396, -11.937], [-7.976, 9.861, -11.927], [-0.061, 4.112, -11.884], [-2.024, 7.139, -10.148], [-5.96, 7.036, -10.033], [-2.033, 1.31, -10.026], [-10.042, 7.119, -9.995], [-3.953, 5.626, -10.072], [-0.07, 5.666, -10.016], [-7.998, 11.343, -9.975], [-8.042, 5.749, -9.936], [-2.0, 8.49, -8.054], [-2.019, 2.802, -8.042], [-5.994, 8.48, -8.029], [-10.056, 8.535, -7.998], [-4.001, 4.23, -8.049], [-0.04, 4.244, -8.021], [-8.009, 9.883, -8.018], [-8.017, 4.237, -8.02], [-8.029, 5.667, -6.022], [-6.022, 7.089, -6.022], [-4.015, 5.667, -6.022], [-2.007, 7.089, -6.022], [4.015, 5.667, -6.022], [-10.037, 7.089, -6.022], [0.0, 5.667, -6.022], [-2.007, 1.422, -6.022], [-6.022, 8.5, -4.015], [-6.022, 2.833, -4.015], [2.007, 2.833, -4.015], [-2.007, 2.833, -4.015], [-8.029, 4.245, -4.015], [-4.015, 4.245, -4.015], [-8.029, 9.911, -4.015], [0.0, 4.245, -4.015], [-8.029, 5.667, -2.007], [-6.022, 7.089, -2.007], [-4.015, 5.667, -2.007], [-2.007, 7.089, -2.007], [4.015, 5.667, -2.007], [-10.037, 7.089, -2.007], [0.0, 5.667, -2.007], [-2.007, 1.422, -2.007], [-6.022, 8.5, 0.0], [-6.022, 2.833, 0.0], [-10.037, 8.5, 0.0], [-2.007, 2.833, 0.0], [-8.029, 4.245, 0.0], [-4.015, 4.245, 0.0], [-8.029, 9.911, 0.0], [0.0, 4.245, 0.0], [-8.029, 5.667, 2.007], [-6.022, 7.089, 2.007], [-4.015, 5.667, 2.007], [-2.007, 7.089, 2.007], [4.015, 5.667, 2.007], [-10.037, 7.089, 2.007], [0.0, 5.667, 2.007], [-2.007, 1.422, 2.007], [-6.022, 8.5, 4.015], [-6.022, 2.833, 4.015], [-10.037, 8.5, 4.015], [-2.007, 2.833, 4.015], [-8.029, 4.245, 4.015], [-4.015, 4.245, 4.015], [-8.029, 9.911, 4.015], [0.0, 4.245, 4.015], [-8.029, 5.667, 6.022], [-6.022, 7.089, 6.022], [-4.015, 5.667, 6.022], [-2.007, 7.089, 6.022], [4.015, 5.667, 6.022], [-10.037, 7.089, 6.022], [0.0, 5.667, 6.022], [-2.007, 1.422, 6.022], [-4.005, 4.239, 8.018], [-8.016, 4.222, 8.02], [-8.079, 9.903, 8.024], [0.013, 4.232, 8.045], [-6.047, 8.537, 7.996], [-1.985, 8.488, 8.023], [-1.999, 2.826, 8.05], [-10.057, 8.457, 8.052], [-4.033, 5.756, 9.929], [-8.01, 5.681, 9.981], [-8.114, 11.308, 10.031], [0.061, 5.639, 10.056], [-6.037, 7.123, 9.994], [-1.95, 7.042, 10.022], [-10.085, 6.967, 10.048], [-2.02, 1.476, 10.14], [-8.126, 9.724, 11.883], [-4.093, 4.402, 11.928], [-7.976, 4.186, 11.922], [-1.961, 8.486, 11.97], [-6.019, 8.538, 11.973], [0.101, 4.188, 12.065], [-2.068, 3.048, 12.064], [-10.047, 8.217, 12.122], [-8.664, 10.317, 14.181], [-4.156, 5.36, 14.189], [0.713, 5.143, 14.23], [-7.569, 4.621, 14.277], [-1.942, 7.531, 14.256], [-9.076, 7.128, 14.281], [0.258, 1.379, 14.294], [-5.995, 7.785, 14.3], [-2.608, 2.667, 14.44], [-0.156, 7.002, 16.086], [-7.78, 8.431, 16.133], [-5.724, 6.141, 16.215], [-6.264, 3.536, 16.255], [-7.171, 11.01, 16.307], [-2.975, 6.536, 16.333], [1.473, 2.328, 16.335], [-4.998, 8.869, 16.343], [-1.307, 1.795, 16.374], [-3.522, 3.988, 16.371], [-0.786, 4.409, 16.382], [-8.496, 5.744, 16.383], [2.037, 4.867, 16.404], [-1.208, 8.111, 18.485], [-6.738, 7.282, 18.487], [-1.803, 5.525, 18.49], [-3.976, 7.688, 18.503], [-9.507, 6.87, 18.524], [-8.878, 9.469, 18.528], [0.337, 3.363, 18.536], [0.957, 5.966, 18.534], [-6.121, 9.867, 18.532], [-0.218, 0.727, 18.538], [-2.464, 2.866, 18.532], [-7.344, 4.663, 18.551], [-4.621, 5.075, 18.556], [2.054, 4.873, 20.753], [-1.348, 1.818, 20.786], [-0.121, 7.041, 20.769], [-0.741, 4.429, 20.765], [-3.515, 3.998, 20.757], [-6.298, 3.545, 20.763], [-5.061, 8.79, 20.76], [-2.891, 6.616, 20.77], [-5.664, 6.188, 20.766], [-8.441, 5.743, 20.768], [-7.2, 10.984, 20.768], [-7.834, 8.356, 20.77], [-10.609, 7.927, 20.78], [0.96, 5.957, 23.02], [-2.42, 2.91, 23.011], [-1.178, 8.15, 23.009], [-1.813, 5.522, 23.009], [-4.589, 5.093, 22.996], [-7.372, 4.65, 22.989], [-6.149, 9.874, 23.008], [-3.972, 7.706, 23.022], [-6.766, 7.261, 23.014], [-9.542, 6.831, 23.022], [-0.28, 0.712, 23.015], [-8.916, 9.45, 23.011], [0.355, 3.355, 23.013]]}, "structure_relaxed_in_r2scan": {"lattice_angstrom": [[4.015, 5.667, 0.0], [-12.044, 5.667, 0.0], [-1.967, 2.813, 43.787]], "species": ["Mo", "Mo", "Mo", "Mo", "Mo", "Mo", "Mo", "Mo", "Mo", "Mo", "Mo", "Mo", "Mo", "Mo", "Mo", "Mo", "Mo", "Mo", "Mo", "Mo", "Mo", "Mo", "Mo", "Mo", "Mo", "Mo", "As", "As", "As", "As", "As", "Ga", "Ga", "Ga", "Al", "Al", "Al", "As", "Al", "Al", "As", "As", "As", "As", "As", "As", "As", "Ga", "Ga", "Ga", "Ga", "Al", "Al", "Al", "Al", "As", "As", "As", "As", "Ga", "As", "Ga", "As", "Ga", "As", "Ga", "As", "Al", "Al", "Al", "Al", "As", "As", "As", "As", "Ga", "As", "Ga", "As", "Ga", "As", "Ga", "As", "Al", "Al", "Al", "Al", "As", "As", "As", "As", "Ga", "As", "Ga", "As", "Ga", "As", "Ga", "As", "Al", "Al", "Al", "Al", "As", "As", "As", "As", "Ga", "As", "Ga", "As", "Ga", "As", "Ga", "As", "As", "As", "As", "As", "Al", "Al", "Al", "Al", "Ga", "Ga", "Ga", "Ga", "As", "As", "As", "As", "As", "As", "As", "Al", "Al", "As", "Al", "Al", "Ga", "Ga", "Ga", "Ga", "As", "As", "As", "As", "As", "Mo", "Mo", "Mo", "Mo", "Mo", "Mo", "Mo", "Mo", "Mo", "Mo", "Mo", "Mo", "Mo", "Mo", "Mo", "Mo", "Mo", "Mo", "Mo", "Mo", "Mo", "Mo", "Mo", "Mo", "Mo", "Mo", "Mo", "Mo", "Mo", "Mo", "Mo", "Mo", "Mo", "Mo", "Mo", "Mo", "Mo", "Mo", "Mo", "Mo", "Mo", "Mo", "Mo", "Mo", "Mo", "Mo", "Mo", "Mo", "Mo", "Mo", "Mo", "Mo"], "cartesian_positions_angstrom": [[-8.67, 5.1, -18.574], [-2.48, 8.584, -18.58], [-7.381, 10.357, -18.557], [-0.267, 6.423, -18.59], [1.87, 4.239, -18.564], [-3.076, 6.0, -18.569], [-0.894, 3.821, -18.579], [-3.711, 3.38, -18.568], [-1.521, 1.228, -18.561], [-8.024, 7.72, -18.528], [-5.848, 5.554, -18.523], [-10.792, 7.303, -18.511], [-5.242, 8.154, -18.501], [-2.011, 4.902, -16.43], [-1.334, 7.509, -16.418], [-7.523, 3.999, -16.396], [-4.8, 4.464, -16.381], [3.51, 5.8, -16.39], [-9.047, 8.896, -16.361], [0.798, 5.369, -16.367], [-7.013, 6.563, -16.369], [-2.569, 2.343, -16.359], [-6.318, 9.226, -16.267], [-9.748, 6.189, -16.252], [0.208, 2.802, -16.229], [-4.2, 7.041, -16.16], [-2.587, 8.361, -14.445], [0.138, 7.008, -14.335], [-10.072, 7.809, -14.334], [-1.134, 1.502, -14.279], [-5.959, 7.538, -14.295], [-7.635, 10.295, -14.295], [-3.317, 5.159, -14.247], [-8.274, 5.312, -14.244], [-0.594, 4.542, -14.219], [-2.064, 8.735, -12.072], [-2.003, 2.605, -12.06], [-3.909, 4.217, -12.056], [-5.975, 8.471, -11.999], [-10.038, 8.541, -11.992], [-8.125, 4.412, -11.961], [-7.981, 9.853, -11.939], [-0.079, 4.103, -11.884], [-2.018, 7.164, -10.128], [-5.974, 7.04, -10.024], [-2.041, 1.308, -10.014], [-10.055, 7.12, -10.0], [-3.95, 5.654, -10.052], [-0.082, 5.663, -10.019], [-8.004, 11.333, -9.99], [-8.055, 5.746, -9.949], [-2.001, 8.504, -8.051], [-2.023, 2.804, -8.046], [-6.002, 8.487, -8.035], [-10.06, 8.534, -8.01], [-3.999, 4.247, -8.039], [-0.043, 4.249, -8.017], [-8.015, 9.895, -8.014], [-8.023, 4.249, -8.016], [-8.029, 5.667, -6.022], [-6.022, 7.089, -6.022], [-4.015, 5.667, -6.022], [-2.007, 7.089, -6.022], [4.015, 5.667, -6.022], [-10.037, 7.089, -6.022], [0.0, 5.667, -6.022], [-2.007, 1.422, -6.022], [-6.022, 8.5, -4.015], [-6.022, 2.833, -4.015], [2.007, 2.833, -4.015], [-2.007, 2.833, -4.015], [-8.029, 4.245, -4.015], [-4.015, 4.245, -4.015], [-8.029, 9.911, -4.015], [0.0, 4.245, -4.015], [-8.029, 5.667, -2.007], [-6.022, 7.089, -2.007], [-4.015, 5.667, -2.007], [-2.007, 7.089, -2.007], [4.015, 5.667, -2.007], [-10.037, 7.089, -2.007], [0.0, 5.667, -2.007], [-2.007, 1.422, -2.007], [-6.022, 8.5, 0.0], [-6.022, 2.833, 0.0], [-10.037, 8.5, 0.0], [-2.007, 2.833, 0.0], [-8.029, 4.245, 0.0], [-4.015, 4.245, 0.0], [-8.029, 9.911, 0.0], [0.0, 4.245, 0.0], [-8.029, 5.667, 2.007], [-6.022, 7.089, 2.007], [-4.015, 5.667, 2.007], [-2.007, 7.089, 2.007], [4.015, 5.667, 2.007], [-10.037, 7.089, 2.007], [0.0, 5.667, 2.007], [-2.007, 1.422, 2.007], [-6.022, 8.5, 4.015], [-6.022, 2.833, 4.015], [-10.037, 8.5, 4.015], [-2.007, 2.833, 4.015], [-8.029, 4.245, 4.015], [-4.015, 4.245, 4.015], [-8.029, 9.911, 4.015], [0.0, 4.245, 4.015], [-8.029, 5.667, 6.022], [-6.022, 7.089, 6.022], [-4.015, 5.667, 6.022], [-2.007, 7.089, 6.022], [4.015, 5.667, 6.022], [-10.037, 7.089, 6.022], [0.0, 5.667, 6.022], [-2.007, 1.422, 6.022], [-4.007, 4.248, 8.014], [-8.018, 4.233, 8.015], [-8.076, 9.911, 8.018], [0.02, 4.246, 8.035], [-6.047, 8.535, 8.009], [-1.99, 8.492, 8.03], [-1.996, 2.839, 8.048], [-10.054, 8.462, 8.056], [-4.04, 5.75, 9.942], [-8.008, 5.67, 9.994], [-8.113, 11.308, 10.033], [0.07, 5.663, 10.039], [-6.042, 7.123, 9.998], [-1.957, 7.04, 10.011], [-10.08, 6.968, 10.032], [-2.007, 1.495, 10.121], [-8.131, 9.73, 11.896], [-4.106, 4.409, 11.95], [-7.97, 4.179, 11.933], [-1.95, 8.463, 11.987], [-6.017, 8.541, 11.992], [0.11, 4.236, 12.041], [-2.055, 3.08, 12.05], [-10.073, 8.234, 12.107], [-8.623, 10.302, 14.198], [-4.234, 5.3, 14.232], [0.718, 5.192, 14.221], [-7.606, 4.605, 14.288], [-1.914, 7.524, 14.28], [-9.113, 7.088, 14.284], [0.198, 1.439, 14.294], [-6.025, 7.783, 14.32], [-2.562, 2.669, 14.42], [-0.146, 7.022, 16.142], [-7.788, 8.448, 16.194], [-5.694, 6.172, 16.243], [-6.278, 3.54, 16.252], [-7.178, 11.029, 16.32], [-2.956, 6.54, 16.354], [1.492, 2.327, 16.349], [-4.995, 8.868, 16.35], [-1.294, 1.822, 16.397], [-3.466, 3.979, 16.374], [-0.738, 4.441, 16.365], [-8.488, 5.772, 16.394], [2.042, 4.874, 16.41], [-1.186, 8.135, 18.483], [-6.737, 7.286, 18.494], [-1.791, 5.532, 18.503], [-3.969, 7.7, 18.514], [-9.508, 6.876, 18.549], [-8.879, 9.471, 18.556], [0.346, 3.361, 18.552], [0.983, 5.982, 18.552], [-6.123, 9.886, 18.538], [-0.222, 0.735, 18.561], [-2.436, 2.894, 18.558], [-7.339, 4.668, 18.547], [-4.615, 5.079, 18.558], [2.061, 4.88, 20.769], [-1.337, 1.827, 20.796], [-0.106, 7.054, 20.77], [-0.724, 4.442, 20.778], [-3.504, 4.013, 20.751], [-6.289, 3.556, 20.763], [-5.044, 8.802, 20.748], [-2.877, 6.626, 20.751], [-5.659, 6.192, 20.757], [-8.432, 5.75, 20.763], [-7.187, 10.989, 20.775], [-7.822, 8.365, 20.776], [-10.597, 7.937, 20.787], [0.979, 5.97, 23.022], [-2.408, 2.917, 23.007], [-1.164, 8.155, 22.992], [-1.8, 5.531, 22.992], [-4.575, 5.102, 22.981], [-7.361, 4.66, 22.973], [-6.129, 9.888, 22.998], [-3.964, 7.711, 22.998], [-6.748, 7.275, 22.992], [-9.528, 6.846, 23.017], [-0.267, 0.724, 23.006], [-8.899, 9.461, 23.018], [0.364, 3.36, 23.013]]}}, {"contact_face": "(110)", "contact_strains_percent": [4.0, 3.8], "area_angstrom2": 45.5, "formula": "Al14As30Ga18Mo40", "electron_barrier_eV": 0.63, "hole_barrier_eV": 1.11, "interface_energy_J_per_m2": 1.33, "k_mesh": [6, 4, 1], "largest_force_eV_per_angstrom": 0.072, "relaxation_settled": true, "thickest_mixed_layer_angstrom": 0.2, "contact_atoms": 40, "contact_atoms_over_3.6_angstrom_from_the_semiconductors": 22, "structure_from_the_learned_potential": {"lattice_angstrom": [[0.0, 5.667, 0.0], [-8.029, 0.0, 0.0], [2.66, 0.944, 45.249]], "species": ["Mo", "Mo", "Mo", "Mo", "Mo", "Mo", "Ga", "Mo", "Mo", "Mo", "Mo", "Mo", "Ga", "As", "As", "Ga", "Al", "As", "Al", "As", "As", "As", "Ga", "Ga", "Al", "Al", "As", "As", "Ga", "As", "Ga", "As", "Al", "Al", "As", "As", "Ga", "As", "Ga", "As", "Al", "Al", "As", "As", "Ga", "As", "Ga", "As", "Al", "Al", "As", "As", "Ga", "As", "Ga", "As", "As", "As", "Al", "Al", "Ga", "Ga", "As", "As", "As", "Al", "As", "Al", "Ga", "As", "As", "Ga", "Mo", "Mo", "Mo", "Mo", "Mo", "Ga", "Mo", "Mo", "Mo", "Mo", "Mo", "Mo", "Mo", "Mo", "Mo", "Mo", "Mo", "Mo", "Mo", "Mo", "Mo", "Mo", "Mo", "Mo", "Mo", "Mo", "Mo", "Mo", "Mo", "Mo"], "cartesian_positions_angstrom": [[-2.412, 3.586, -18.328], [-7.81, 4.598, -18.313], [-5.18, 5.539, -18.268], [-2.503, 0.787, -18.26], [-7.816, 1.768, -18.266], [-5.132, 2.709, -18.227], [-3.637, 4.428, -16.222], [-1.083, 2.83, -16.179], [-6.596, 0.76, -16.167], [-1.139, 5.589, -16.179], [-6.459, 3.603, -16.105], [-3.821, 1.636, -16.031], [-5.0, 5.162, -14.278], [-1.998, 1.475, -14.238], [-5.623, 2.045, -14.193], [-7.876, 4.705, -14.216], [-2.023, 2.796, -12.142], [-4.004, 4.33, -12.121], [-5.929, 2.847, -11.89], [-8.008, 4.131, -11.902], [-2.034, 1.451, -10.077], [-6.001, 1.362, -9.998], [-3.987, 5.653, -10.042], [-0.032, 5.697, -10.007], [-2.006, 2.827, -8.03], [-6.02, 2.833, -8.021], [-4.007, 4.232, -8.043], [-0.005, 4.242, -8.032], [-4.015, 0.0, -6.022], [-6.022, 1.422, -6.022], [0.0, 0.0, -6.022], [-2.007, 1.422, -6.022], [-6.022, 2.833, -4.015], [-2.007, 2.833, -4.015], [-4.015, 4.245, -4.015], [0.0, 4.245, -4.015], [-4.015, 0.0, -2.007], [-6.022, 1.422, -2.007], [0.0, 0.0, -2.007], [-2.007, 1.422, -2.007], [-6.022, 2.833, 0.0], [-2.007, 2.833, 0.0], [-4.015, 4.245, 0.0], [0.0, 4.245, 0.0], [-4.015, 0.0, 2.007], [-6.022, 1.422, 2.007], [0.0, 0.0, 2.007], [-2.007, 1.422, 2.007], [-6.022, 2.833, 4.015], [-2.007, 2.833, 4.015], [-4.015, 4.245, 4.015], [0.0, 4.245, 4.015], [-4.015, 0.0, 6.022], [-6.022, 1.422, 6.022], [0.0, 0.0, 6.022], [-2.007, 1.422, 6.022], [-0.008, 4.243, 8.034], [-4.011, 4.233, 8.045], [-6.024, 2.833, 8.02], [-2.009, 2.827, 8.028], [-0.038, 5.698, 10.008], [-3.994, 5.655, 10.042], [-6.008, 1.364, 9.998], [-2.04, 1.452, 10.075], [-8.017, 4.131, 11.906], [-5.938, 2.85, 11.891], [-4.011, 4.33, 12.121], [-2.031, 2.794, 12.14], [-7.882, 4.72, 14.214], [-5.631, 2.043, 14.192], [-2.007, 1.478, 14.239], [-5.009, 5.167, 14.276], [-3.83, 1.644, 16.034], [-6.469, 3.606, 16.102], [-1.15, 5.596, 16.179], [-6.606, 0.766, 16.169], [-1.091, 2.828, 16.183], [-3.646, 4.437, 16.223], [-5.14, 2.713, 18.229], [-7.823, 1.771, 18.268], [-2.508, 0.791, 18.261], [-5.188, 5.542, 18.267], [-7.82, 4.599, 18.311], [-2.422, 3.59, 18.328], [-6.48, 3.628, 20.443], [-6.472, 0.812, 20.435], [-1.134, 5.538, 20.443], [-3.816, 4.58, 20.446], [-1.14, 2.68, 20.452], [-3.822, 1.74, 20.452], [-7.829, 4.586, 22.623], [-7.828, 1.749, 22.641], [-2.479, 0.8, 22.63], [-5.15, 5.522, 22.626], [-2.477, 3.635, 22.622], [-5.146, 2.685, 22.606], [-1.146, 5.516, 24.803], [-1.146, 2.683, 24.796], [-3.799, 1.757, 24.811], [-6.493, 0.816, 24.805], [-3.81, 4.57, 24.809], [-6.496, 3.627, 24.802]]}, "structure_relaxed_in_r2scan": {"lattice_angstrom": [[0.0, 5.667, 0.0], [-8.029, 0.0, 0.0], [2.668, 0.921, 45.181]], "species": ["Mo", "Mo", "Mo", "Mo", "Mo", "Mo", "Ga", "Mo", "Mo", "Mo", "Mo", "Mo", "Ga", "As", "As", "Ga", "Al", "As", "Al", "As", "As", "As", "Ga", "Ga", "Al", "Al", "As", "As", "Ga", "As", "Ga", "As", "Al", "Al", "As", "As", "Ga", "As", "Ga", "As", "Al", "Al", "As", "As", "Ga", "As", "Ga", "As", "Al", "Al", "As", "As", "Ga", "As", "Ga", "As", "As", "As", "Al", "Al", "Ga", "Ga", "As", "As", "As", "Al", "As", "Al", "Ga", "As", "As", "Ga", "Mo", "Mo", "Mo", "Mo", "Mo", "Ga", "Mo", "Mo", "Mo", "Mo", "Mo", "Mo", "Mo", "Mo", "Mo", "Mo", "Mo", "Mo", "Mo", "Mo", "Mo", "Mo", "Mo", "Mo", "Mo", "Mo", "Mo", "Mo", "Mo", "Mo"], "cartesian_positions_angstrom": [[-2.412, 3.626, -18.343], [-7.798, 4.618, -18.319], [-5.176, 5.583, -18.294], [-2.479, 0.809, -18.253], [-7.803, 1.789, -18.279], [-5.131, 2.744, -18.221], [-3.66, 4.529, -16.266], [-1.088, 2.872, -16.163], [-6.56, 0.736, -16.169], [-1.106, 5.644, -16.178], [-6.443, 3.579, -16.118], [-3.756, 1.729, -16.098], [-5.07, 5.154, -14.242], [-1.94, 1.468, -14.238], [-5.593, 2.042, -14.204], [-7.936, 4.642, -14.213], [-2.035, 2.776, -12.153], [-4.014, 4.334, -12.112], [-5.935, 2.842, -11.898], [-8.023, 4.112, -11.883], [-2.042, 1.445, -10.066], [-6.009, 1.356, -9.993], [-3.993, 5.65, -10.035], [-0.038, 5.694, -10.019], [-2.008, 2.83, -8.035], [-6.024, 2.835, -8.028], [-4.01, 4.234, -8.03], [-0.008, 4.251, -8.026], [-4.015, 0.0, -6.022], [-6.022, 1.422, -6.022], [0.0, 0.0, -6.022], [-2.007, 1.422, -6.022], [-6.022, 2.833, -4.015], [-2.007, 2.833, -4.015], [-4.015, 4.245, -4.015], [0.0, 4.245, -4.015], [-4.015, 0.0, -2.007], [-6.022, 1.422, -2.007], [0.0, 0.0, -2.007], [-2.007, 1.422, -2.007], [-6.022, 2.833, 0.0], [-2.007, 2.833, 0.0], [-4.015, 4.245, 0.0], [0.0, 4.245, 0.0], [-4.015, 0.0, 2.007], [-6.022, 1.422, 2.007], [0.0, 0.0, 2.007], [-2.007, 1.422, 2.007], [-6.022, 2.833, 4.015], [-2.007, 2.833, 4.015], [-4.015, 4.245, 4.015], [0.0, 4.245, 4.015], [-4.015, 0.0, 6.022], [-6.022, 1.422, 6.022], [0.0, 0.0, 6.022], [-2.007, 1.422, 6.022], [-0.008, 4.25, 8.028], [-4.01, 4.234, 8.032], [-6.024, 2.833, 8.031], [-2.008, 2.828, 8.038], [-0.037, 5.691, 10.024], [-3.994, 5.645, 10.041], [-6.009, 1.355, 9.999], [-2.042, 1.441, 10.069], [-8.025, 4.109, 11.892], [-5.934, 2.838, 11.909], [-4.016, 4.334, 12.122], [-2.04, 2.774, 12.155], [-7.943, 4.651, 14.22], [-5.598, 2.03, 14.216], [-1.942, 1.462, 14.242], [-5.092, 5.153, 14.257], [-3.753, 1.74, 16.107], [-6.45, 3.588, 16.119], [-1.124, 5.638, 16.19], [-6.592, 0.761, 16.198], [-1.112, 2.873, 16.164], [-3.672, 4.526, 16.277], [-5.14, 2.74, 18.236], [-7.817, 1.785, 18.28], [-2.492, 0.807, 18.262], [-5.199, 5.582, 18.308], [-7.819, 4.603, 18.33], [-2.422, 3.618, 18.353], [-6.485, 3.649, 20.451], [-6.47, 0.829, 20.419], [-1.12, 5.557, 20.449], [-3.808, 4.594, 20.448], [-1.134, 2.699, 20.449], [-3.817, 1.757, 20.464], [-7.821, 4.6, 22.582], [-7.816, 1.765, 22.608], [-2.468, 0.816, 22.598], [-5.139, 5.528, 22.609], [-2.464, 3.645, 22.59], [-5.136, 2.695, 22.581], [-1.128, 5.519, 24.743], [-1.128, 2.699, 24.727], [-3.786, 1.766, 24.758], [-6.482, 0.824, 24.734], [-3.806, 4.592, 24.745], [-6.478, 3.631, 24.761]]}}], "notes_on_the_results": {"notes": ["in cell 2 the two interfaces together are rich in the semiconductor's anions, as the search could choose among a face's endings and add atoms; a real contact with fewer to draw on could have another barrier", "the search could add or remove atoms at the chemical potentials given, as if from a reservoir, and the interface energy includes what that gained; had the two crystals been their only source, with pure elements left over or the alloy's proportions shifted, the same cells would give 1.40 J/m², or less if those elements reacted in turn"]}, "run_times": ["structure search with the learned potential PET-MAD, 5 runs (102 to 200 atoms): 374 to 859 s each on 16 vCPUs (AMD EPYC, Intel Xeon).", "r²SCAN relaxation in our DFT code, 3 runs (102 to 186 atoms): 289 to 897 s each on 16 vCPUs (Intel Xeon).", "r²SCAN single point in our DFT code (186 atoms): 995 s on 60 vCPUs (Intel Xeon).", "r²SCAN single point in our DFT code, 2 runs (172 to 200 atoms): 119 to 134 s each on 60 vCPUs (AMD EPYC, Intel Xeon).", "r²SCAN relaxation in our DFT code (200 atoms): 237 s on 60 vCPUs (Intel Xeon).", "r²SCAN single point in our DFT code (102 atoms): 169 s on 16 vCPUs (AMD EPYC)."]}